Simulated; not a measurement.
{"formula": "Cs2AgBiCl6", "space_group": "Fm-3m", "property": "the gap and the moments in a hybrid functional", "method": {"name": "a hybrid functional, starting from the crystal as relaxed in r²SCAN+rVV10", "program": "dft", "settings": {"hybrid": "B3LYP"}, "run_in": "B3LYP", "as_run": ["The DFT code calculated the crystal as relaxed in r²SCAN+rVV10, with no atom moved, in B3LYP, which has 20% exact exchange at every range, with parameters fitted to molecules."], "in_general": "Bands and any moments are made self-consistent in the hybrid from the ground state's magnetic order, with atoms held and without spin–orbit coupling. The less a crystal screens, the more exact exchange it needs. In our tests against 125 nonmagnetic solids' measured gaps, HSE06 was mostly nearer where PBE0 gave under 5 eV, which averaged 0.5 too wide. PBE0 was nearer above. Beyond 6.5 eV both fell short. The DFT code gives the levels and the moments, and our own scripts find the band edges among them.", "caveats": ["Spin–orbit coupling, which is left out, may narrow this gap. In our tests on 266 insulators with bismuth, pooled over methods from PBE and r²SCAN to hybrids and G₀W₀, it took 0.45 eV off the gap in the median, and up to 1.7."]}, "notes": ["The DFT code calculated the crystal as relaxed in r²SCAN+rVV10, with no atom moved, in B3LYP, which has 20% exact exchange at every range, with parameters fitted to molecules."], "structure": {"cell": {"a": 10.719}, "sites": [["Cs", "8c", 0.25, 0.25, 0.25], ["Ag", "4a", 0, 0, 0], ["Bi", "4b", 0.5, 0.5, 0.5], ["Cl", "24e", 0.2486, 0, 0]], "relaxed_in": "r²SCAN+rVV10", "starting_structure": "a measured one from the Crystallography Open Database"}, "values": {"band_gap_by_B3LYP_in_eV": 3.1}, "notes_on_the_results": {"notes": ["Band gap (B3LYP): 3.10 eV, indirect, from X to L. The least direct gap is 4.18 eV, at a point near k = (0.78, 0.44, 0.22). Spin–orbit coupling, which is left out, may narrow this gap. In our tests on 266 insulators with bismuth, pooled over methods from PBE and r²SCAN to hybrids and G₀W₀, it took 0.45 eV off the gap in the median, and up to 1.7. r²SCAN+rVV10's own gap is 2.13 eV, and its least direct gap is 3.16 eV. Here k is in the reciprocal axes of the conventional cell."]}, "run_times": {"this_calculation": ["B3LYP single point with band energies (10 atoms, 3×3×3 k-mesh, bands at 4 k-points): 44 s on 16 vCPUs (Intel Xeon)."]}}